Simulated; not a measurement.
{"formula": "Pd4Ag3Bi", "space_group": "I4/mmm", "property": "optical response and colour of a metal", "method": {"name": "r²SCAN", "program": "dft", "known_error": "In our tests on 21 metals, its reflectance near 633 nm missed the measured one by 4 percentage points in the median, but by 19 to 28 in copper, TiN and AuAl₂, and in an earlier test by 38 in VN."}, "notes": ["The spectrum is that of independent particles, without local fields or spin–orbit coupling. The free electrons' damping isn't calculated, but taken as 0.1 eV. The transitions between bands are smeared by 0.1 eV, and their lifetimes, which would smooth peaks and dips, are left out.", "A reflectance is a flat surface's at normal incidence, and the colour is that of its mirror reflection in daylight. They and ε are means over polarisations. The film is free-standing and has that mean ε, and the sunlight is AM1.5G. The sphere is far smaller than the wavelength, and a value for a range is a mean over photon energy.", "r²SCAN puts the filled d bands of Ag too high, so any transitions from them begin too low, in a true metal by some tenths of an eV.", "The lowest plasmon is taken as the first energy at which ε₁ rises through zero with an ε₂ under 2, or under 5 if that zero is sharp."], "caution": "The crystal's structure or ground state is in some doubt; see the notes after the results.", "structure": {"cell": {"a": 4.761, "c": 12.005}, "sites": [["Pd", "8g", 0, 0.5, 0.1255], ["Ag", "2a", 0, 0, 0], ["Ag", "4e", 0, 0, 0.2442], ["Bi", "2b", 0, 0, 0.5]], "relaxed_in": "r²SCAN", "starting_structure": "a calculated one from the Alexandria database"}, "values": {"unscreened_plasma_energy_of_free_electrons_eV": 5.09, "least_unscreened_plasma_energy_over_polarisations_eV": 4.27, "polarisation_of_plasmon_and_onset": "across c", "lowest_plasmon_eV": null, "interband_onset_eV": null, "reflectance_percent": {"450 nm": 57, "550 nm": 57, "633 nm": 60, "650 nm": 61}, "permittivity_at_633_nm": {"ε1": -6.3, "ε2": 16}, "interband_ε2": {"0.5 eV": 48, "0.75 eV": 39, "1 eV": 41, "1.25 eV": 27, "1.5 eV": 21, "2 eV": 16, "3 eV": 8.7, "5 eV": 6.3}, "plasmonic_quality_−ε1/ε2_at_633_nm": 0.38, "colour_CIELAB": {"L*": 80, "a*": 2, "b*": 1, "C*": 2}, "sunlight_absorbed_by_an_opaque_piece_percent": 36, "daylight_through_a_10_nm_film_percent": 28, "width_of_hyperbolic_range_eV": 0.0, "absorption_of_a_small_sphere_in_water_um2_per_um3": {"400 to 700 nm": 21, "700 to 1350 nm": 5.0}, "mean_interband_ε2_from_800_to_2500_nm": 34}, "ground_state": {"method": "r²SCAN", "program": "dft", "energy_above_hull_meV_per_atom": 21, "magnetic_order": "none"}, "notes_on_the_results": {"notes": ["The free electrons' plasma energy is 5.09 eV (5.5 across c and 4.3 along c). The plasmon is given for light polarised across c, where the crystal conducts best. That polarisation's ε₁ first rises through zero at 7.21 eV, but with an ε₂ of 2.8 that is too damped to count as a plasmon. With such a loss a zero counts only if its width is under a fifth of its energy, and this one's width is 3.46 eV. That polarisation has no plasmon up to 24 eV.", "For light polarised across c, the ε₂ of the transitions between bands is already over 1 at 0.3 eV, the lowest energy that is looked at, so no onset is given.", "At 633 nm, depending on the polarisation, it reflects 62% across c and 55% along c, a contrast of 7 points.", "The absorption of a small sphere of it in water has no strong, clear peak between 0.5 and 5 eV, but rises to 75 μm² per μm³ by 5 eV. The sphere's plasmon needs ε₁ near −3.5 and a small ε₂.", "From 7.22 eV to 7.43 eV, ε₁ is negative for one polarisation and positive for another, and that is the widest of several such stretches. But to count as hyperbolic it has to be larger in size than ε₂ in both, and no such range is 0.05 eV wide. Within that stretch it comes nearest at 7.25 eV, where ε is 0.06 + 2.8i across c and −0.09 + 3.5i along c.", "The remaining notes are on the crystal's structure and ground state.", "The crystal's relaxation moved far from the starting structure."]}, "run_times": {"this_property": ["r²SCAN single point with independent-particle optics (8 atoms, 512 k-points, 135 bands, k·p interpolation between the k-points): 1.7 min on 4 vCPUs (AMD EPYC)."]}}